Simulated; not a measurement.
{"formula": "Ba2SrWO6", "space_group": "I4/m", "property": "spin–orbit splittings at the band edges", "method": {"name": "r²SCAN with spin–orbit coupling", "program": "dft", "known_error": "In our tests on 11 semiconductors with no atom heavier than tellurium, r²SCAN's split-off energies were typically 5% under the measured ones (in Carrier and Wei, arXiv:cond-mat/0403409), while its gaps are usually too narrow, and its spin splittings have had only one test against measurement (Sakano et al., arXiv:1205.3005)."}, "notes": ["The bands, and so the gap, were made self-consistent with spin–orbit coupling, with no atom moved.", "The crystal has an inversion, which with time reversal keeps every level twofold, so no band's spins are split.", "Coordinates of k are in the reciprocal axes of the conventional cell.", "The remaining notes are on the crystal's structure and ground state.", "In a wide-gap oxide of Ti, V, Nb, Ta, Mo or W, the gap in r²SCAN is typically 0 to 15% below the measured edge of absorption, by our tests."], "structure": {"cell": {"a": 6.028, "c": 8.701}, "sites": [["Ba", "4d", 0, 0.5, 0.25], ["Sr", "2a", 0, 0, 0], ["W", "2b", 0, 0, 0.5], ["O", "4e", 0, 0, 0.2779], ["O", "8h", 0.227, 0.3337, 0]], "relaxed_in": "r²SCAN", "starting_structure": "a calculated one from the Open Quantum Materials Database"}, "values": {"r²SCAN_gap_without_the_coupling_eV": 3.39, "r²SCAN_gap_with_the_coupling_eV": 3.37, "valence_top_at": "near k = (0.25, 0, 1)", "conduction_bottom_at": "zone-boundary point k = (0.5, 0.5, 0)", "valence_spin_splitting_meV": 0, "valence_spin_splitting_coefficient_α_eV_Å": 0, "conduction_spin_splitting_meV": 0, "conduction_spin_splitting_coefficient_α_eV_Å": 0}, "ground_state": {"method": "r²SCAN", "program": "dft", "energy_above_hull_meV_per_atom": 0, "magnetic_order": "none"}, "notes_on_the_results": {"notes": ["Without the coupling, neither edge is a threefold level that lies clear of the other bands, so no split-off energy is given."]}, "run_times": {"this_property": ["r²SCAN+SOC single point with band energies (10 atoms, 4×4×4 k-mesh, with a search for the band edges over many further k-points): 6 s on 16 vCPUs (AMD EPYC)."]}}